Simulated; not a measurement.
{"formula": "C15H14O6", "space_group": "P2_1", "property": "relaxed structure and formation energy", "method": {"name": "r²SCAN+rVV10", "program": "dft", "known_error": "On molecular and organic crystals with hydrogen in our tests, none with a Hubbard U, it put 14 formation energies 0.1 eV per atom below their measured enthalpies, and made volumes 5% too small, on average. Its competing phases and elements may have used any of our builds. Put on one zero, their energies agreed within 0.13 meV per atom in nine of ten, but about one magnetic run in fifty ended in another state."}, "notes": ["The hull is built from a list of measured and predicted phases of these elements, in the same method. Most of those were relaxed by a learned potential and then loosely by DFT, which in a few left the potential's cell as it was.", "The formation energy leaves out zero-point energy, which matters with so much hydrogen.", "The cohesive energy is relative to free atoms, and not to free molecules.", "An organic compound can lie far above the hull and still keep, since its bonds change only over high barriers.", "The groups are judged by their atoms' distances, and leave out bonds to metals.", "A label such as C1 counts that element's sites, in the structure's order.", "The formation energy is relative to graphite, H₂ molecules and O₂ molecules.", "Our list of phases has no other structure of this formula, so none was compared.", "In a crystal of molecules, the gap in r²SCAN+rVV10 was typically 35 to 45% narrower than by G₀W₀ in our tests."], "caution": "Some of these results are doubtful; see the notes after them.", "structure": {"cell": {"a": 8.181, "b": 7.469, "c": 10.198, "beta": 96.73}, "sites": [["C", "2a", 0.005, -0.0129, 0.2234], ["C", "2a", 0.0471, 0.4427, 0.4422], ["C", "2a", 0.0574, 0.9019, 0.3574], ["C", "2a", 0.13, 0.983, 0.5824], ["C", "2a", 0.1331, 0.979, 0.1273], ["C", "2a", 0.1828, 0.8026, 0.0791], ["C", "2a", 0.1963, 0.9916, 0.4515], ["C", "2a", 0.2071, 1, 0.704], ["C", "2a", 0.2409, 0.1414, 0.1234], ["C", "2a", 0.3482, 0.771, 0.0334], ["C", "2a", 0.3725, 0.913, 0.4527], ["C", "2a", 0.3884, 0.7822, 0.345], ["C", "2a", 0.4835, 0.8516, 0.26], ["C", "2a", 0.5011, 0.7917, 0.1257], ["C", "2a", 0.4522, 0.5242, 0.6874], ["H", "2a", -0.0317, 0.1261, 0.2373], ["H", "2a", 0.1046, 0.4153, 0.82], ["H", "2a", 0.0842, 0.7603, 0.3439], ["H", "2a", 0.126, 0.6824, 0.1145], ["H", "2a", 0.1391, 0.9871, 0.7888], ["H", "2a", 0.1665, 0.25, 0.0757], ["H", "2a", 0.2053, 0.1325, 0.4232], ["H", "2a", 0.285, 0.1891, 0.2223], ["H", "2a", 0.3386, 0.0223, 0.7225], ["H", "2a", 0.3459, 0.1157, 0.0694], ["H", "2a", 0.325, 0.6549, 0.337], ["H", "2a", 0.356, 0.7887, 0.9285], ["H", "2a", 0.4143, 0.8588, 0.5503], ["H", "2a", 0.3868, 0.3279, 0.9155], ["O", "2a", 0.0873, 0.4055, 0.5711], ["O", "2a", 0.0714, 0.9142, 0.9968], ["O", "2a", 0.149, 0.4388, 0.3648], ["O", "2a", 0.3608, 0.6292, 0.7317], ["O", "2a", 0.4359, 0.6182, 0.0901], ["O", "2a", 0.4837, 0.0557, 0.4278]], "relaxed_in": "r²SCAN+rVV10", "before_relaxation": {"source": "a measured one from the Crystallography Open Database", "space_group": "P2_1", "cell": {"a": 8.909, "b": 7.184, "c": 10.494, "beta": 98.83}, "sites": [["C", "2a", 0.0221, 0, 0.2004], ["C", "2a", 0.0341, 0.4464, 0.4785], ["C", "2a", 0.0642, 0.9036, 0.3297], ["C", "2a", 0.1294, 0.9727, 0.5531], ["C", "2a", 0.1416, 0.9926, 0.1123], ["C", "2a", 0.1835, 0.8095, 0.0637], ["C", "2a", 0.1954, 0.982, 0.4294], ["C", "2a", 0.2, 0.9845, 0.6742], ["C", "2a", 0.243, 0.1564, 0.1149], ["C", "2a", 0.3368, 0.7703, 0.0261], ["C", "2a", 0.3535, 0.8916, 0.4366], ["C", "2a", 0.3672, 0.7603, 0.3306], ["C", "2a", 0.4573, 0.8309, 0.2543], ["C", "2a", 0.4752, 0.7754, 0.1231], ["C", "2a", 0.4773, 0.5036, 0.6874], ["H", "2a", 0.0001, 0.1295, 0.216], ["H", "2a", 0.0703, 0.444, 0.8441], ["H", "2a", 0.0847, 0.7721, 0.3144], ["H", "2a", 0.1341, 0.7022, 0.0974], ["H", "2a", 0.1445, 0.9759, 0.7422], ["H", "2a", 0.1834, 0.2655, 0.0901], ["H", "2a", 0.2066, 0.114, 0.4091], ["H", "2a", 0.2974, 0.1727, 0.2005], ["H", "2a", 0.3046, 0.0013, 0.6909], ["H", "2a", 0.3139, 0.1372, 0.0559], ["H", "2a", 0.3193, 0.6451, 0.3194], ["H", "2a", 0.3491, 0.8005, 0.9372], ["H", "2a", 0.3809, 0.8287, 0.5198], ["H", "2a", 0.4296, 0.3098, 0.9069], ["O", "2a", 0.0709, 0.4162, 0.607], ["O", "2a", 0.0841, 0.9302, 0.9811], ["O", "2a", 0.129, 0.4474, 0.4092], ["O", "2a", 0.3885, 0.6092, 0.7236], ["O", "2a", 0.408, 0.6029, 0.0791], ["O", "2a", 0.4636, 0.035, 0.4228]]}}, "values": {"formation_energy_eV_per_atom": -0.254, "energy_above_hull_meV_per_atom": 313, "cohesive_energy_eV_per_atom": 4.98, "band_gap_eV": 3.74, "gap_is_direct": false, "least_direct_gap_eV": 3.78, "density_g_per_cm3": 1.56, "volume_Å3_per_atom": 8.84, "magnetic_order": "none", "covalent_groups_of_non_metals_per_formula_unit": {"C15H14O6": 1}, "dimensions_of_bonding": 0, "is_polar": true, "nearest_neighbours_Å": {"C–H": 1.08, "C–O": 1.21, "C–C": 1.33}, "neighbours": {"C1": "2 H at 1.09 Å (107° apart) and 2 C at 1.52 Å (C–C–C 115°)", "C2": "2 O at 1.21 and 1.35 Å and 1 C at 1.47 Å", "C3, C6, C10, C11 and C14": "1 H at 1.09 Å, 1 O at 1.43 to 1.46 Å and 2 C at 1.46 to 1.56 Å", "C4 and C13": "3 C at 1.33 to 1.50 Å", "C5": "1 O at 1.45 Å and 3 C (1 at 1.48, 1 at 1.50 and 1 at 1.52 Å)", "C7": "1 H at 1.10 Å and 3 C (1 at 1.50, 1 at 1.55 and 1 at 1.56 Å)", "C8": "2 H at 1.08 and 1.09 Å (118° apart) and 1 C at 1.33 Å", "C9": "3 H at 1.09 Å and 1 C at 1.50 Å", "C12": "1 H at 1.08 Å and 2 C at 1.34 and 1.49 Å (C–C–C 109°)", "C15": "2 O at 1.21 and 1.36 Å and 1 C at 1.47 Å", "H1, H2, H3, H4, H5, H6, H7, H8, H9, H10, H11, H12, H13 and H14": "1 C at 1.08 to 1.10 Å", "O1 and O6": "2 C at 1.35 to 1.46 Å (110 to 112° apart)", "O2 and O5": "2 C at 1.43 to 1.45 Å (62° apart)", "O3 and O4": "1 C at 1.21 Å"}, "lowest_mixture_of_other_formulas": [{"formula": "H2O", "space_group": "R-3", "share_of_atoms": 0.514, "formation_energy_eV_per_atom": -1.067, "structure_is_from": "the Materials Project"}, {"formula": "C", "share_of_atoms": 0.414}, {"formula": "CH4", "space_group": "I-43m", "share_of_atoms": 0.071, "formation_energy_eV_per_atom": -0.258, "structure_is_from": "the Materials Project"}], "energy_above_that_mixture_meV_per_atom": 313}, "measured": ["Measured at an unlisted temperature: a = 8.909 Å, b = 7.184 Å, c = 10.494 Å and β = 98.83° (Bakir et al., Acta Crystallographica C, 2004; COD 2014434). The relaxed volume is 6.8% smaller. In the measured cell, the relaxed fractional coordinates put the farthest atom 0.53 Å from its measured place."], "notes_on_the_results": {"notes": ["DFT reaches this structure both by itself and after a learned potential has taken the relaxation's first steps. No distortion of lower symmetry was looked for, except any that an order of spins or orbitals brings, so the crystal may be unstable against one.", "The crystal's relaxation moved far from the starting structure.", "Its volume ends 7% smaller and its cell's a ends 8% shorter than in the measured structure from which it began. The calculation leaves out thermal and zero-point expansion.", "The strongest bonds, judged by their lengths, form separate C₁₅H₁₄O₆ groups, and the shortest contact between those is H–O at 2.20 Å. Between atoms other than H it is C–O at 2.96 Å.", "No moments survive from a start with parallel spins.", "The band gap is indirect, from a point near k = (0.47, 0.27, −0.53) to the zone-boundary point k = (0, 0, 0.5). The least direct gap lies at the zone-boundary point k = (0, 0, 0.5). Here k is in the reciprocal axes of the conventional cell."]}, "run_times": {"relaxation_and_ground_state": ["The learned potential PET-MAD, first guess at the structure, which DFT may not use (70 atoms): 70 s on 4 vCPUs (AMD EPYC).", "r²SCAN+rVV10 single point, 2 runs (70 atoms, 18 k-points, spin-polarised): 18 to 22 s each on 16 vCPUs (AMD EPYC).", "r²SCAN+rVV10 relaxation, 5 runs (70 atoms): from 14 s (18 k-points, 2 steps) to 44 s (18 k-points, 15 steps) on 16 vCPUs (AMD EPYC), summing to 2.0 min.", "r²SCAN+rVV10 single point with band energies, 3 runs (70 atoms, 18 k-points): from 17 s (bands at 15 k-points) to 30 s (bands at 46 k-points) on 16 vCPUs (AMD EPYC), summing to 69 s.", "Together these used 66 vCPU-minutes."]}}